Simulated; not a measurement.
{"formula": "Sr2Ir(OH)8", "space_group": "P2_1/c", "property": "lattice thermal conductivity", "of": {"temperature_K": 600}, "method": {"name": "the phonons' Boltzmann equation with three-phonon, four-phonon and isotope scattering but none by spins, and wave-like tunnelling between branches, on forces from r²SCAN", "program": "The DFT code, phono3py 4.13 and FourPhonon 1.3, with our own scripts for the force constants", "known_error": "In our tests near 300 K, some in PBEsol, crystals that were too anharmonic for this method or had imaginary modes came out at 0.3 to 4 times the measured value."}, "notes": ["The forces are those of the ferromagnetic state that was calculated, at 0 K. Heat that the spins carry is left out, and so is their scattering of phonons. That scattering would lower the lattice's part, above all where the spins are disordered. In our test at 300 K, MnF₂, MnO and MnTe, and NiO and Fe₂O₃ with a U, came out at 0.7 to 1.4 times their measured conductivities, but Cr₂O₃ at 3.4 times.", "Wavevectors q are in the reciprocal axes of the conventional cell.", "The values leave out spin–orbit coupling.", "The remaining notes are on the crystal's structure and ground state.", "The magnetic orders were compared without spin–orbit coupling, which is strong on Ir, and can change which is lowest.", "r²SCAN can choose the wrong magnetic order, or give one to a crystal that really has none."], "caution": "Some of these results are doubtful; see the notes after them.", "values": {"conductivity_W_per_m_K": null}, "structure": {"cell": {"a": 5.966, "b": 11.012, "c": 5.955, "beta": 112.73}, "sites": [["Sr", "4e", 0.2768, 0.1263, 0.6065], ["Ir", "2a", 0, 0, 0], ["O", "4e", 0.0224, 0.1695, 0.8758], ["O", "4e", 0.1144, 0.5629, 0.2495], ["O", "4e", 0.3485, 0.0272, 0.2324], ["O", "4e", 0.4388, 0.7299, 0.4715], ["H", "4e", 0.1393, 0.695, 0.734], ["H", "4e", 0.2395, 0.6259, 0.3346], ["H", "4e", 0.3611, 0.7406, 0.0761], ["H", "4e", 0.411, 0.0912, 0.1607]], "relaxed_in": "r²SCAN", "starting_structure": "a measured one from the Crystallography Open Database"}, "ground_state": {"method": "r²SCAN", "program": "dft", "energy_above_hull_meV_per_atom": 0, "magnetic_order": "ferromagnetic", "kind_of_order_is_decided_in_this_method": false}, "notes_on_the_results": {"notes": ["The conductivity isn't settled, since the calculation gives its phonons a mean width of 41.8% of their frequencies, counting none as over 100%, which is too wide for the method, whose limit is 8%. That width may be the method's error, since the crystal has stiff bonds, with phonons up to 3756 cm⁻¹, and where such bonds swing, as in a molecular ion, this method can overstate four-phonon scattering. Without four-phonon scattering, whose calculated rates are unsure once they are so high, the mean width would be 6.0%. The fitted force constants give no imaginary phonon.", "The solution itself came to 1.73 W/(m K), as a mean over directions. That and the figures below may be far off, and count as no values. In our tests, crystals that were too anharmonic mostly came out at 0.4 to 0.9 times their measured conductivities, but CuI at 4 times. The force constants were fitted to the forces in 70 randomly displaced supercells, with Born charges found by perturbation theory with PBEsol+U, on the crystal as relaxed in that, with a U of 2.5 eV on Ir.", "By direction, the solution came to 1.95 W/(m K) along a, 1.55 along b and 1.96 along c, and its principal values are 1.47, 1.55 and 2.17. The lowest lies 33° from the normal to b and c.", "The heat capacity is 3.27 MJ/(m³ K). In displacements as large as classical thermal motion's, the cubic forces are 25% of the harmonic ones. The strongest bonds set that figure, which says little of a loosely held atom. Over all the modes, most of which carry little heat, the phonons' widths are on average 41.8% of their frequencies, and would be 6.0% without four-phonon scattering. Four-phonon collisions make 48% of the scattering of those that carry the heat.", "Half of the heat is carried by phonons below 46 cm⁻¹, and nine tenths below 81, in a spectrum that reaches 3756 and whose widest gap runs from 1317 to 2946. Half is carried by free paths of over 5.9 nm, in modes that hold 0.51% of the heat capacity. Half is carried by phonons that are faster than 2.5 km/s, and half by those that live longer than 2.2 ps. These medians follow whichever modes still carry the heat, so more scattering can raise them.", "By frequency, 39% of the heat is carried below 40 cm⁻¹, and from there, in steps of 20 cm⁻¹, the shares are 30, 20, 4, 1 and 1%, with 4% above 140. By branch, counted from the lowest at each wavevector, the first 6 carry 24, 30, 17, 7, 12 and 2%, and the other 108 together 8%.", "These are the 8 modes with the largest shares of the heat on this mesh of 147 wavevectors, each with its number of equivalent wavevectors, its frequency, speed and lifetime, and their joint share: branch 3 at q = (0, 1/3, 0), ×2, 45 cm⁻¹, 4.2 km/s, 3.6 ps, 4.2%; branch 3 at q = (1/7, 0, 0), ×2, 40 cm⁻¹, 4.4 km/s, 4.0 ps, 3.7%; branch 2 at q = (0, 1/3, 0), ×2, 28 cm⁻¹, 2.7 km/s, 6.5 ps, 3.3%; branch 5 at q = (1/7, 1/3, 0), ×4, 58 cm⁻¹, 3.5 km/s, 2.6 ps, 3.3%; branch 5 at q = (0, 1/3, 1/7), ×4, 60 cm⁻¹, 3.9 km/s, 2.1 ps, 3.2%; branch 2 at q = (1/7, 0, 0), ×2, 22 cm⁻¹, 2.6 km/s, 8.5 ps, 2.8%; branch 2 at q = (1/7, 1/3, 0), ×4, 36 cm⁻¹, 2.6 km/s, 4.3 ps, 2.8%; branch 2 at q = (1/7, 1/3, −1/7), ×4, 36 cm⁻¹, 2.6 km/s, 4.1 ps, 2.6%. The modes nearest Γ also stand for the longer waves that the mesh misses, so their shares, and those of the lowest frequencies, depend on the mesh. The four-phonon rates are sampled at random, so the lifetime and share of a mode that is scattered mostly that way can be far off.", "It would be 37% higher without four-phonon scattering, the same with one isotope of each element, and the same by relaxation times. Tunnelling between modes gives 70% of it, or 1.2 W/(m K), which is left out of the shares of the heat above. Our own correction for the longest sound waves, which phono3py's mesh samples poorly, gives 6% of the conductivity. In grains of 100 nm, whose walls scatter every phonon, it is 1.68 W/(m K), or 97% as much. That includes 1.2 W/(m K) of tunnelling, which was calculated again with the walls' scattering added to the modes' widths. Of the heat in those grains, tunnelling aside, half is carried below 48 cm⁻¹ and nine tenths below 83, and the lowest three branches carry 70%. With tunnelling, the conductivity within such a grain is 1.91 W/(m K) along a, 1.50 along b and 1.93 along c. Tunnelling isn't calculated again for the mean values without four-phonon scattering and with one isotope of each element, but is held at 1.2 W/(m K).", "By the fitted force constants, the lowest optical mode at Γ is 62 cm⁻¹, moving the atoms mostly along a, with 55% of its kinetic energy on Ir, 23% on O and 21% on Sr; and the lowest mode of the waves that double the cell, at q = (0, 1/2, 0), is 39 cm⁻¹, moving the atoms mostly along a, with 41% of its kinetic energy on Ir, 33% on Sr and 25% on O. Under 40 cm⁻¹ the fit can be off by tens of cm⁻¹, and can hide a weak instability. A mode can be low because its atoms are heavy, so these shares needn't show which atom is held most loosely.", "At 600 K its phonons are strongly damped. Heat then also shifts their frequencies, which is left out, and can change the value by a third or more. The widths and the four-phonon share may be too high, and the conductivity too low, since the crystal has stiff bonds, with phonons up to 3756 cm⁻¹, and where such bonds swing, as in a molecular ion, this method can overstate four-phonon scattering. Hydrogen's zero-point motion is large, and its effect on the force constants is left out. In our test, r²SCAN gave LiH 1.5 times its measured conductivity, and NaH 3 times a pressed pellet's.", "A separate calculation of its harmonic spectrum, by frozen waves, found no imaginary mode at its own wavevectors.", "The remaining notes are on the crystal's structure and ground state.", "The magnetic order is undecided, since the lowest states are too close to rank with confidence.", "The gap depends on the order: in r²SCAN and on the same k-points, another state, with opposed spins and no net moment, has a gap that is 0.06 eV wider.", "Without a U, the gap in r²SCAN of a compound with moments on an open d shell can be several times too narrow."]}, "run_times": {"this_property": ["Drawing of randomly displaced supercells: 6 s on 4 vCPUs (AMD EPYC).", "r²SCAN single point, 74 runs (spin-polarised): from 18 s (114 atoms, 2×2×2 k-mesh) to 1.8 min (190 atoms, 2×2×2 k-mesh) on 16 vCPUs, summing to 62 min.", "PBEsol+U single point, 2 runs (38 atoms, 24 k-points, spin-polarised): 15 to 23 s each on 4 vCPUs.", "PBEsol+U single point (38 atoms, 126 k-points, spin-polarised): 15 s on 16 vCPUs (AMD EPYC).", "PBEsol+U search for the lowest filling of the orbitals (38 atoms, 10 k-points, spin-polarised, light settings): 2.2 min on 4 vCPUs (Intel Xeon).", "PBEsol+U relaxation (38 atoms, 24 k-points, spin-polarised, 7 steps): 22 s on 16 vCPUs (AMD EPYC).", "PBEsol+U single point with band energies, 2 runs (38 atoms, 126 k-points, spin-polarised): 29 s (bands at 97 k-points) and 29 s (bands at 55 k-points) on 16 vCPUs (AMD EPYC).", "PBEsol+U DFPT permittivity and Born charges with their ground state (38 atoms, 90 k-points, further k-points of its own for the field's response, spin-polarised): 77 s on 16 vCPUs (AMD EPYC).", "phono3py and FourPhonon, phonon Boltzmann transport with three-phonon scattering and randomly sampled four-phonon processes, after a fit of force constants to given forces (38 atoms, 147 three-phonon q-points): 18 min on 16 vCPUs (AMD EPYC).", "Together these used 22 vCPU-hours."]}}